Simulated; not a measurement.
{"formula": "Sr4V3O10", "space_group": "Immm", "property": "altermagnetism and spin splitting", "method": {"name": "r²SCAN+U (U = 1 eV on V)", "program": "dft", "known_error": "Its classing of a given order agreed with a second analysis for all 137 antiferromagnets in our tests, so it is as sure as the calculated order and structure."}, "notes": ["The remaining notes are on the crystal's structure and ground state.", "r²SCAN+U can choose the wrong magnetic order, or give one to a crystal that really has none.", "A U can give moments to a compound with one d electron that really has none, as it does the metal SrVO₃, and VO₂, whose ions really pair.", "With a U, an order of the d orbitals can distort a crystal far more than it really does."], "caution": "The crystal's structure or ground state is in some doubt; see the notes after the results.", "structure": {"cell": {"a": 3.845, "b": 3.898, "c": 27.655}, "sites": [["Sr", "4i", 0, 0, 0.2988], ["Sr", "4i", 0, 0, 0.4306], ["V", "2a", 0, 0, 0], ["V", "4i", 0, 0, 0.1389], ["O", "2b", 0, 0.5, 0.5], ["O", "2d", 0.5, 0, 0.5], ["O", "4i", 0, 0, 0.0718], ["O", "4i", 0, 0, 0.2078], ["O", "4j", 0.5, 0, 0.1389], ["O", "4j", 0.5, 0, 0.3609]], "relaxed_in": "r²SCAN+U (U = 1 eV on V)", "starting_structure": "a calculated one from the Materials Project"}, "values": {"is_altermagnet": false, "largest_spin_moment_within_a_sphere_μB": 1.01}, "ground_state": {"method": "r²SCAN+U", "program": "dft", "energy_above_hull_meV_per_atom": 10, "magnetic_order": "antiferromagnetic"}, "notes_on_the_results": {"notes": ["In the calculated order, spins are parallel out to 3.84 Å, and opposed in all of the V1–V1 pairs at 3.90 Å and in all of the V2–V2 pairs at 3.90 Å. An element's sites are numbered as they come in the structure. The real crystal's pattern can be another.", "It isn't an altermagnet, since a translation takes one spin's atoms to the other's, which makes the two spins' bands the same at every k-point. None of the orders that were searched is one.", "The remaining notes are on the crystal's structure and ground state.", "The crystal's structure is within 0.1 Å of space group I4/mmm.", "The crystal's relaxation began in space group I4/mmm with 17 atoms in the primitive cell, and didn't keep that symmetry.", "The crystal comes out as a metal with its U, which suits insulators: a U favours moments, and an order of charges or orbitals that would open a gap can be missed."]}}